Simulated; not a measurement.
{"formula": "TaNbMn2", "space_group": "Fm-3m", "property": "orbital make-up of the electronic states", "method": {"name": "r²SCAN, with Löwdin's projections of the states", "program": "our DFT code", "known_error": "In our tests on 61 crystals, our DFT code and VASP agreed within 0.05 eV on a centre and 1 point on a share nine times in ten, but another choice of orbitals often changes a share by 10 to 60% of itself, and typically moves a centre by 0.1 eV, or by 0.3 for an early metal's d and 0.7 for a metal's p."}, "notes": ["Our DFT code projects the states on free atoms' orbitals, made orthogonal by Löwdin's method, and our own script averages over energy, so counts and shares are approximate.", "A shell's centre is the mean energy of the middle 80% of its filled states, over all its element's atoms, and its marks are the means around their 10% and 90% points. Its count includes its share of the bonds, so a formally empty shell has one too.", "Energies are from the Fermi level, and states are counted down to −12 eV, or −17 for Ta 5d and Nb 4d. A shell may have gaps between its marks, so its centre is a mean and needn't be a level. Weight in a distant band can pull a mark far out, and the centre too.", "Densities of states are of both spins, and are converged to about 5%, except beside narrow peaks and in dips. Those at the Fermi level are averaged over about 0.1 eV, so beside a steep edge they take in its tail.", "The rest of the states lies in shells that aren't named, such as most elements' outer s, or in no orbital, as between the atoms. Most metals' empty p shells aren't projected on, so their neighbours' counts and shares take in part of that weight.", "These states are calculated without spin–orbit coupling, which would split Ta 5d."], "values": {"filled_shells": {"Ta 5d": {"electrons_per_atom": 4.0, "centre_eV": -2.81, "lower_mark_eV": -4.4, "upper_mark_eV": -1.3}, "Nb 4d": {"electrons_per_atom": 4.3, "centre_eV": -2.9, "lower_mark_eV": -4.7, "upper_mark_eV": -1.3}, "Mn 3d": {"electrons_per_atom": 5.9, "centre_eV": -1.95, "lower_mark_eV": -3.7, "upper_mark_eV": -0.8}}, "states_at_the_fermi_level_per_eV_per_atom": 0.3, "mean_states_per_eV_per_atom_in_ranges_from_the_fermi_level": {"−1.5 to 0 eV": 1.07, "−0.3 to 0 eV": 0.19, "0 to 0.3 eV": 0.3, "0 to 1.5 eV": 1.2}, "shares_at_the_fermi_level_percent": {"Mn 3d": 47, "Nb 4d": 17, "Ta 5d": 14, "the rest": 23}, "states_at_the_fermi_level_per_eV_per_atom_of_its_element": {"Ta 5d": 0.16, "Nb 4d": 0.2, "Mn 3d": 0.28}}, "structure": {"cell": {"a": 6.096}, "sites": [["Ta", "4a", 0, 0, 0], ["Nb", "4b", 0.5, 0.5, 0.5], ["Mn", "8c", 0.25, 0.25, 0.25]], "relaxed_in": "r²SCAN", "starting_structure": "a calculated one from the Alexandria database"}, "ground_state": {"method": "r²SCAN", "program": "our DFT code", "energy_above_hull_meV_per_atom": 26, "magnetic_order": "none"}, "notes_on_the_results": {"notes": ["Within 1.5 eV of the Fermi level the density of states, per eV and atom and averaged over about 0.1 eV, is highest (2.92) at +1.10 eV. Within 1.5 eV of the Fermi level it is lowest (0.17) at −0.15 eV."]}, "run_times": {"this_property": ["Our DFT code, r²SCAN single point with density of states (4 atoms, 10×10×10 k-mesh, 19×19×19 k-mesh for the density of states): 12 s on 4 vCPUs (AMD EPYC)."]}}